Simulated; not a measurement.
{"formula": "FeRuIrAl", "space_group": "F-43m", "property": "magnetic ground state among collinear orders", "method": {"name": "r²SCAN", "program": "dft", "known_error": "On metals of V to Ni other than oxides and halides in our tests, it told rightly whether a magnet has a net moment or is an antiferromagnet in 82 of 96, made strong magnets' net moments 14% too large on average, and gave moments to 13 of 22 that have no magnetic order. Its competing phases and elements may have used any of our builds. Put on one zero, their energies agreed within 0.13 meV per atom in nine of ten, but about one magnetic run in fifty ended in another state."}, "notes": ["The moments are spins alone, and a site's is that within a sphere whose radius is about 0.4 of its atom's shortest bond.", "The values with spin–orbit coupling rest on a further run, with no atom moved and the spins started along c. All the others leave it out.", "The polarisation is averaged over about 0.1 eV.", "Moments that are too large can reverse the polarisation's sign, as they do in iron.", "r²SCAN puts the magnetic metals Cr, Fe and Co too low in energy beside many of their compounds, so one that has been made can seem unstable, most of all where that element is among its competing phases.", "In our tests r²SCAN made most magnetic metals' net moments too large, a few by over half. A weak moment can be several times too large, and even a large one may not be real."], "caution": "Some of these results are doubtful; see the notes after them.", "structure": {"cell": {"a": 5.971}, "sites": [["Fe", "4a", 0, 0, 0], ["Ru", "4c", 0.25, 0.25, 0.25], ["Ir", "4d", 0.75, 0.75, 0.75], ["Al", "4b", 0.5, 0.5, 0.5]], "relaxed_in": "r²SCAN", "starting_structure": "a calculated one from the Alexandria database"}, "values": {"magnetic_order": "ferromagnetic", "kind_of_order_is_decided_in_this_method": true, "net_moment_μB_per_formula_unit": 4.12, "magnetisation_T": 0.9, "site_moments_μB": {"Fe": 3.32, "Ru": 0.53, "Ir": 0.38}, "spin_polarisation_at_fermi_level_percent": 69, "with_spin_orbit": {"sizes_of_spin_moments_μB": {"Fe": 3.3, "Ru": 0.53, "Ir": 0.37}, "net_spin_moment_μB_per_formula_unit": 4.11}, "without_it_on_the_same_k_points": {"sizes_of_spin_moments_μB": {"Fe": 3.31, "Ru": 0.53, "Ir": 0.38}, "net_spin_moment_μB_per_formula_unit": 4.12}, "list_of_orders": [{"order": "parallel spins", "energy_meV_per_magnetic_atom": 0}, {"order": "spins opposed in 1/4 of the Fe–Fe pairs at 4.22 Å and half at 5.97 Å", "energy_meV_per_magnetic_atom": 42}, {"order": "spins opposed in half of the Fe–Fe pairs at 4.22 Å and all at 5.97 Å", "energy_meV_per_magnetic_atom": 124}, {"order": "spins opposed in 2/3 of the Fe–Fe pairs at 4.22 Å and none at 5.97 Å", "energy_meV_per_magnetic_atom": 164}]}, "ground_state": {"method": "r²SCAN", "program": "dft", "energy_above_hull_meV_per_atom": 8}, "notes_on_the_results": {"notes": ["By their coarse meshes of k-points, the list's energies can be several meV off.", "This is the lowest state found from seven collinear starts. The list's distances and energies, per Fe, are from rougher runs with fewer k-points, on the structure relaxed from parallel spins. With the two compared states relaxed and with the full k-points, the best other state of short period (spins opposed in half of the pairs at 4.22 Å and all at 5.97 Å) lies 124 meV per Fe higher. An order that turns over less often, as with two layers up and two down, or unevenly, as with one spin in four, lies closer to parallel spins, at +46 meV per Fe with the full k-points, but isn't counted as the best other state. The list leaves out further states, from +174 up."]}}